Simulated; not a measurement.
{"formula": "Rb2PdIBr3", "space_group": "Amm2", "property": "effective masses", "method": {"name": "r²SCAN+rVV10 without spin–orbit coupling or phonons, as the bare bands' conductivity masses, averaged over each edge's carriers at 300 K", "program": "The DFT code and BoltzTraP2 26.3.1"}, "notes": ["A carrier's mass is the harmonic mean over directions.", "The distance to the next band is the least at one k-point, among the states within 0.1 eV of the edge.", "Spin–orbit coupling on its heavy atoms can change the masses markedly.", "Values are capped at 50 mₑ. A heavier mass is only rough, and the interpolation's noise can make it far too light.", "Coordinates of k are in the reciprocal axes of the conventional cell.", "The remaining notes are on the crystal's structure and ground state.", "In our tests on compounds of Rh, Ir, Pd, Pt or Au with oxygen or a halogen, the gap in r²SCAN+rVV10 was typically 30 to 50% narrower than HSE06's, which may itself be too wide."], "caution": "Some of these results are doubtful; see the notes after them.", "values": {"electron_mass_mₑ": 0.78, "electron_masses_by_direction_mₑ": {"along c": 0.48, "along b": 0.61, "along a": 7.3}, "electron_density_of_states_mass_mₑ": 1.2, "effective_density_of_conduction_states_at_300_K_per_cm3": 3.3e+19, "conduction_bottom_at": "zone-boundary point k = (0, 1, 0)", "distance_to_the_next_conduction_band_eV": 3.93, "hole_mass_mₑ": 2.9, "hole_masses_by_direction_mₑ": {"along a": 1.0, "along c": "over 50", "along b": "over 50"}, "hole_density_of_states_mass_mₑ": 5.7, "effective_density_of_valence_states_at_300_K_per_cm3": 3.4e+20, "valence_top_at": "zone-boundary point k = (0, 1, 0)", "distance_to_the_next_valence_band_eV": 0.22}, "structure": {"cell": {"a": 4.529, "b": 11.216, "c": 10.354}, "sites": [["Rb", "4d", 0, 0.2351, 0], ["Pd", "2b", 0.5, 0, 0.2525], ["I", "2b", 0.5, 0, 0.5043], ["Br", "2b", 0.5, 0, 0.0114], ["Br", "4e", 0.5, 0.2193, 0.2517]], "relaxed_in": "r²SCAN+rVV10", "starting_structure": "a calculated one from the Open Quantum Materials Database"}, "ground_state": {"method": "r²SCAN+rVV10", "program": "dft", "energy_above_hull_meV_per_atom": 22, "magnetic_order": "none"}, "notes_on_the_results": {"notes": ["Holes, whose edge lies at the zone-boundary point k = (0, 1, 0): 1.00 mₑ along a, 57 along c and 63 along b, with a harmonic mean of 2.91. Their density-of-states mass, with all bands and valleys, is 5.71 mₑ. At the edge's own wavevector, the next band lies 0.30 eV lower. Among the states within 0.1 eV of the edge, that vertical distance falls to about 0.22 eV.", "The gap of these bands, 1.20 eV, is well under HSE06's with spin–orbit coupling, 2.01, so their edges may be other states than the real ones, or have other shapes."], "on_the_method": {"known_error": "These bands' gap is far from HSE06's, which our tests don't cover, and a light band's mass can then be off by a factor of two or more."}}, "run_times": {"this_property": ["r²SCAN+rVV10 single point with band energies (7 atoms, 45 k-points, bands at 46 k-points): 26 s on 4 vCPUs (Intel Xeon).", "r²SCAN+rVV10 single point with band energies, 4 runs (7 atoms, 45 k-points): from 6 s (bands at 199 k-points) to 15 s (bands at 320 k-points) on 16 vCPUs, summing to 43 s.", "BoltzTraP2, band interpolation and Boltzmann transport (7 atoms, 5 bands, 456 irreducible k-points): 4 s on 4 vCPUs (Intel Xeon).", "Together these used 13 vCPU-minutes."]}}